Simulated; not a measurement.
{"material": "amorphous SiO₂/largely crystalline HfO₂ with an oxide layer of 75% Nb and 25% La", "family": "dipole layers between amorphous silica and largely crystalline hafnia", "design": {"dopant": "Nb", "codopant": "La", "share": 25}, "added_cations_1e14_per_cm2": {"La": 1.81, "Nb": 5.44}, "method": "Learned potentials made this structure. NEP89 quenched the two films, and PET-MAD relaxed them, and then, with every mass set to 25 u, melted the middle of the stack at 5000 K, held it at 3200 K for 4.5 ps, cooled it to 1400 K in 9 ps and then to 100 K, and relaxed it. r²SCAN at 500 eV (PAW, Γ point, dipole correction) then relaxed it for up to 12 steps, towards 0.12 eV/Å. Atoms tagged 0 stayed where the potentials put them, and those tagged 2 moved as one body. The undoped stacks' and crystalline oxides' values were calculated beforehand in the DFT code, with the same PAW files. A threshold shift is the vacuum step of a blank, which is the same stack with a layer of HfO₂, less this stack's.", "check_against_measurements": "This method missed its check: for six elements, differences between mean shifts were 0.32 V off, where 0.25 was allowed and predicting no change gives 0.44. That supports a large change's direction, and not its size. The other quantities are unchecked. No measured shift was compared for Nb.", "limits": "There is no silicon channel, gate metal or fixed charge, and the layer was put at the interface by hand. The potentials have no explicit long-range electrostatics. PET-MAD's energies favour large dipoles more than r²SCAN's do, so it probably exaggerates differences between layers. The slab's free faces can set its gap. The melt's height is fixed by an assumed volume for each oxide, which the added thickness mostly repeats.", "note": "This is one small glass. Its step scatters from glass to glass by 0.6 to 1.2 V, depending on the layer, so only the mean of many is a prediction. A state's shares are as the DFT code divides it among the atoms, and another division would give other shares.", "zero_of_the_shifts": "The blank only adds HfO₂ to HfO₂, which should shift nothing, yet its vacuum step lies 0.26 ± 0.05 V from that of the stack with no layer, for an unknown cause. So the zero of these shifts is unsure by about that much, and those from the blank were mostly more negative than the measured ones. This layer's mean shift is negative from the blank and positive from the stack with no layer, so the calculation doesn't show which way it moves a threshold.", "threshold_shift_of_all_cells_V": {"mean": -0.256, "standard_error": 0.071, "cells": 127, "mean_from_the_stack_with_no_layer": 0.009}, "r2SCAN": {"vacuum_step_hafnia_less_silica_eV": -1.727, "slab_gap_eV": 3.569, "highest_filled_state_shares": {"O": 0.96, "Si": 0.01, "Hf": 0.02, "Nb": 0.01, "La": 0.0}, "lowest_empty_state_shares": {"O": 0.33, "Si": 0.0, "Hf": 0.07, "Nb": 0.6, "La": 0.0}, "threshold_shift_V": -0.659, "largest_force_left_eV_per_angstrom": 0.124, "dopants": {"La": {"effective_coordination_number": 4.95, "oxygen_bond_angstrom": 2.404, "share_of_its_oxygens_on_Si": 0.3, "share_of_its_oxygens_on_Hf": 0.3}, "Nb": {"effective_coordination_number": 4.38, "oxygen_bond_angstrom": 1.911, "share_of_its_oxygens_on_Si": 0.36, "share_of_its_oxygens_on_Hf": 0.5}}, "Si_O_Si_bridges": 42, "oxygens_on_one_Si": 12, "O_O_bonds": 0}, "structure_from_the_learned_potentials": {"cell_angstrom": [10.5, 10.5, 30.0], "elements": "O Si Si Si O O O Si O O O Si Si O Si O Si Si Si O Si O O Si O O O Si Si O O O O O Si O O Si O O Si O O O O Si O O Si O O O O Si O Si O O O Si Si O O Si O O O O O O O O Hf O O Hf O O O O Hf O O Hf Hf O Hf O O O Hf O Hf O O O O O Hf O Hf O O O Hf O O Hf O O Hf Hf O O Hf O O O O Hf Hf O O O O Hf O Hf O O Hf O O O Hf O O O Hf O Hf O O Hf O Nb Nb O O O Nb O O O O O Nb O La Nb Nb O O O O O O O La O", "tags": "11100011111001000110111001011001110001011000001100101011000001110010000121212211121221122211111221212111221211112122221122111122221211222222112111111111111111111111111111", "positions_angstrom": [[3.286, 2.804, 12.041], [3.349, 4.29, 11.413], [6.349, 7.42, 9.383], [1.159, 3.825, 6.138], [6.919, 7.622, 6.154], [6.469, 1.469, 6.375], [9.671, 3.404, 18.936], [0.337, 4.389, 11.657], [5.608, 1.975, 12.725], [7.912, 10.404, 11.422], [3.49, 8.867, 11.231], [8.874, 3.632, 6.463], [10.361, 4.846, 8.639], [4.394, 5.302, 12.098], [3.841, 4.795, 5.942], [1.033, 4.197, 7.725], [7.846, 0.888, 7.052], [8.201, 0.96, 10.184], [4.414, 9.686, 10.183], [4.77, 3.497, 5.543], [5.974, 5.677, 12.099], [9.809, 1.005, 10.079], [4.394, 5.168, 20.35], [8.081, 8.376, 7.037], [1.217, 0.791, 8.375], [6.858, 4.314, 12.3], [1.856, 8.238, 7.555], [2.242, 5.277, 15.842], [0.475, 0.012, 9.578], [8.982, 2.022, 6.757], [10.392, 9.069, 9.007], [6.042, 6.486, 13.522], [1.686, 8.773, 13.104], [10.234, 4.253, 10.136], [2.26, 1.358, 7.272], [3.602, 4.779, 7.541], [3.718, 9.927, 8.765], [7.002, 2.704, 12.256], [2.317, 4.683, 5.349], [8.059, 2.042, 13.316], [4.198, 1.474, 12.104], [7.567, 8.204, 8.597], [1.594, 2.268, 6.123], [10.159, 4.002, 5.512], [4.715, 6.122, 5.62], [6.066, 3.047, 6.426], [10.015, 5.582, 12.49], [5.672, 8.744, 9.998], [0.318, 7.854, 8.031], [0.245, 6.421, 8.804], [1.413, 10.312, 10.884], [8.157, 9.908, 6.496], [3.191, 0.42, 12.853], [4.162, 3.597, 8.483], [10.052, 7.995, 14.42], [0.587, 9.186, 14.24], [7.372, 3.883, 5.902], [3.384, 2.216, 8.084], [7.768, 0.681, 8.638], [3.17, 9.232, 7.389], [5.41, 7.195, 6.63], [4.024, 4.056, 9.973], [6.472, 6.422, 10.702], [2.387, 9.723, 12.038], [5.585, 6.609, 8.145], [2.811, 0.039, 6.496], [4.659, 0.695, 10.742], [9.612, 7.793, 6.91], [8.996, 4.578, 7.786], [4.389, 8.449, 6.698], [5.712, 3.369, 7.998], [1.88, 4.923, 11.431], [4.199, 0.03, 24.222], [1.902, 5.339, 20.799], [5.671, 0.031, 22.837], [3.12, 0.003, 20.516], [2.906, 8.788, 24.594], [8.192, 7.03, 22.643], [6.706, 1.44, 17.259], [7.088, 8.736, 21.04], [0.416, 1.75, 19.315], [8.195, 3.53, 22.644], [7.129, 9.494, 14.016], [4.199, 3.531, 24.225], [6.783, 5.284, 23.128], [4.34, 8.788, 20.834], [8.344, 7.199, 17.091], [5.666, 7.032, 22.835], [0.1, 1.78, 24.645], [0.1, 8.782, 24.647], [5.718, 1.759, 19.145], [9.588, 5.088, 20.673], [8.294, 3.481, 20.512], [6.978, 1.815, 20.949], [6.986, 0.025, 19.226], [2.946, 0.032, 22.636], [5.347, 8.78, 24.65], [1.798, 8.785, 20.977], [9.451, 3.53, 24.225], [2.31, 7.949, 18.602], [1.533, 5.285, 23.123], [1.751, 1.71, 20.976], [6.766, 3.581, 19.075], [1.675, 3.406, 19.105], [1.536, 1.783, 23.122], [0.415, 7.034, 22.832], [9.588, 5.643, 17.667], [6.786, 1.781, 23.13], [4.287, 1.765, 20.654], [9.536, 1.757, 20.838], [5.826, 8.814, 19.452], [8.752, 6.984, 20.674], [5.671, 3.532, 22.838], [7.099, 5.362, 20.94], [1.535, 8.783, 23.12], [0.42, 0.032, 22.831], [0.098, 5.282, 24.648], [5.344, 5.282, 24.651], [9.836, 4.292, 15.024], [3.164, 3.558, 20.497], [9.449, 7.032, 24.224], [8.197, 0.025, 22.644], [4.786, 7.164, 18.935], [7.153, 8.96, 17.177], [4.51, 10.37, 18.845], [8.41, 0.074, 20.611], [2.944, 3.533, 22.641], [9.454, 0.029, 24.224], [8.158, 5.284, 24.598], [8.16, 1.783, 24.599], [0.509, 8.823, 19.052], [2.904, 5.287, 24.594], [0.894, 2.016, 17.189], [8.217, 6.486, 15.228], [6.785, 8.781, 23.128], [2.94, 7.041, 22.638], [0.419, 3.534, 22.832], [2.908, 1.784, 24.593], [4.196, 7.033, 24.223], [5.348, 1.781, 24.65], [3.11, 7.127, 20.338], [1.352, 9.803, 15.505], [8.158, 8.781, 24.601], [6.003, 5.488, 19.156], [8.8, 0.601, 15.588], [0.28, 5.067, 18.94], [8.267, 0.074, 13.328], [3.806, 5.748, 15.588], [2.31, 3.661, 15.454], [4.111, 3.105, 18.498], [5.474, 6.608, 15.374], [4.882, 8.246, 15.674], [1.258, 6.151, 14.952], [9.819, 8.452, 17.489], [9.452, 0.356, 18.646], [7.484, 2.318, 10.741], [8.019, 0.164, 17.192], [1.696, 0.08, 18.963], [0.182, 2.221, 14.61], [9.878, 5.99, 14.344], [2.599, 2.786, 17.194], [6.324, 6.009, 16.988], [0.308, 3.063, 12.535], [9.583, 8.922, 20.568], [1.847, 5.154, 17.421], [0.092, 6.897, 19.62], [7.492, 7.051, 19.062], [3.442, 1.336, 16.562], [3.172, 9.531, 16.817], [10.208, 10.401, 13.492]]}, "structure_after_r2SCAN": {"cell_angstrom": [10.5, 10.5, 30.0], "elements": "O Si Si Si O O O Si O O O Si Si O Si O Si Si Si O Si O O Si O O O Si Si O O O O O Si O O Si O O Si O O O O Si O O Si O O O O Si O Si O O O Si Si O O Si O O O O O O O O Hf O O Hf O O O O Hf O O Hf Hf O Hf O O O Hf O Hf O O O O O Hf O Hf O O O Hf O O Hf O O Hf Hf O O Hf O O O O Hf Hf O O O O Hf O Hf O O Hf O O O Hf O O O Hf O Hf O O Hf O Nb Nb O O O Nb O O O O O Nb O La Nb Nb O O O O O O O La O", "tags": "11100011111001000110111001011001110001011000001100101011000001110010000121212211121221122211111221212111221211112122221122111122221211222222112111111111111111111111111111", "positions_angstrom": [[3.277, 2.828, 12.03], [3.388, 4.321, 11.402], [6.359, 7.414, 9.345], [1.159, 3.825, 6.138], [6.919, 7.622, 6.154], [6.469, 1.469, 6.375], [10.122, 4.094, 18.44], [0.388, 4.467, 11.597], [5.598, 1.99, 12.685], [7.947, 10.424, 11.405], [3.493, 8.864, 11.251], [8.874, 3.632, 6.463], [10.361, 4.846, 8.639], [4.453, 5.325, 12.068], [3.841, 4.795, 5.942], [1.033, 4.197, 7.725], [7.846, 0.888, 7.052], [8.207, 0.982, 10.164], [4.41, 9.665, 10.182], [4.77, 3.497, 5.543], [6.038, 5.689, 11.945], [9.82, 1.022, 10.073], [4.829, 5.781, 19.924], [8.081, 8.376, 7.037], [1.217, 0.791, 8.375], [6.866, 4.325, 12.259], [1.856, 8.238, 7.555], [2.62, 5.746, 15.34], [0.474, 0.01, 9.574], [8.982, 2.022, 6.757], [10.392, 9.069, 9.007], [6.226, 6.768, 13.13], [1.734, 8.768, 13.171], [10.241, 4.252, 10.12], [2.26, 1.358, 7.272], [3.602, 4.779, 7.541], [3.718, 9.927, 8.765], [6.987, 2.718, 12.194], [2.317, 4.683, 5.349], [8.063, 2.089, 13.227], [4.189, 1.493, 12.071], [7.567, 8.204, 8.597], [1.594, 2.268, 6.123], [10.159, 4.002, 5.512], [4.715, 6.122, 5.62], [6.066, 3.047, 6.426], [10.084, 5.682, 12.395], [5.657, 8.7, 10.016], [0.318, 7.854, 8.031], [0.245, 6.421, 8.804], [1.404, 10.284, 10.89], [8.157, 9.908, 6.496], [3.178, 0.444, 12.843], [4.162, 3.597, 8.483], [10.215, 8.184, 14.883], [0.729, 9.317, 14.344], [7.372, 3.883, 5.902], [3.384, 2.216, 8.084], [7.768, 0.681, 8.638], [3.17, 9.232, 7.389], [5.41, 7.195, 6.63], [4.066, 4.036, 9.979], [6.557, 6.326, 10.536], [2.381, 9.711, 12.047], [5.585, 6.609, 8.145], [2.811, 0.039, 6.496], [4.644, 0.682, 10.732], [9.612, 7.793, 6.91], [8.996, 4.578, 7.786], [4.389, 8.449, 6.698], [5.712, 3.369, 7.998], [1.932, 4.983, 11.37], [4.63, 0.678, 23.755], [2.321, 6.004, 20.306], [6.102, 0.679, 22.37], [3.563, 0.636, 20.055], [3.338, 9.436, 24.127], [8.623, 7.678, 22.176], [7.104, 1.964, 16.845], [7.545, 9.315, 20.566], [0.865, 2.423, 18.89], [8.626, 4.178, 22.177], [7.57, 9.482, 14.109], [4.63, 4.179, 23.758], [7.214, 5.932, 22.662], [4.766, 9.438, 20.387], [8.699, 7.843, 16.528], [6.098, 7.68, 22.368], [0.531, 2.428, 24.178], [0.531, 9.43, 24.18], [6.174, 2.411, 18.687], [10.028, 5.761, 20.174], [8.739, 4.162, 20.053], [7.425, 2.48, 20.497], [7.405, 0.657, 18.868], [3.377, 0.68, 22.169], [5.778, 9.428, 24.183], [2.219, 9.415, 20.501], [9.882, 4.178, 23.758], [2.71, 8.581, 18.13], [1.964, 5.933, 22.656], [2.195, 2.368, 20.531], [7.233, 4.209, 18.609], [2.142, 4.041, 18.644], [1.968, 2.431, 22.655], [0.846, 7.682, 22.365], [10.056, 6.365, 17.06], [7.218, 2.429, 22.663], [4.722, 2.4, 20.176], [9.986, 2.464, 20.419], [6.271, 9.42, 18.988], [9.168, 7.658, 20.19], [6.102, 4.18, 22.371], [7.531, 5.994, 20.496], [1.966, 9.431, 22.654], [0.851, 0.681, 22.364], [0.529, 5.93, 24.181], [5.776, 5.93, 24.184], [10.097, 4.418, 14.928], [3.608, 4.202, 20.045], [9.88, 7.68, 23.758], [8.628, 0.673, 22.177], [5.19, 7.788, 18.527], [7.306, 9.512, 16.9], [4.933, 10.98, 18.387], [8.882, 0.763, 20.182], [3.375, 4.181, 22.174], [9.885, 0.677, 23.757], [8.589, 5.932, 24.131], [8.591, 2.431, 24.132], [0.908, 9.49, 18.586], [3.335, 5.935, 24.127], [1.344, 2.596, 16.799], [8.304, 6.692, 14.806], [7.216, 9.43, 22.661], [3.371, 7.689, 22.172], [0.85, 4.182, 22.365], [3.339, 2.432, 24.126], [4.627, 7.681, 23.756], [5.779, 2.429, 24.184], [3.534, 7.772, 19.881], [1.561, 10.154, 15.44], [8.589, 9.429, 24.134], [6.419, 6.099, 18.7], [9.161, 0.963, 15.291], [0.7, 5.73, 18.405], [8.483, 0.178, 13.255], [4.162, 6.255, 15.153], [2.777, 4.129, 15.013], [4.586, 3.756, 18.015], [5.849, 7.09, 14.969], [5.193, 8.726, 15.171], [1.496, 6.39, 14.432], [9.875, 9.297, 17.26], [9.833, 1.122, 18.247], [7.449, 2.331, 10.675], [8.377, 0.622, 16.914], [2.1, 0.722, 18.552], [0.581, 2.299, 14.48], [10.039, 6.062, 14.251], [3.077, 3.359, 16.763], [6.638, 6.574, 16.64], [0.365, 3.131, 12.449], [10.042, 9.602, 20.136], [2.238, 5.726, 16.931], [0.482, 7.56, 19.078], [7.953, 7.601, 18.568], [3.852, 1.874, 16.12], [3.696, 10.051, 16.421], [10.383, 10.402, 13.386]]}, "run_times": ["melt and quench of 2 cells with the learned potential PET-MAD, 64 runs (170 atoms): 2,543 to 5,488 s each on 4 vCPUs (AMD EPYC, Intel Xeon).", "r²SCAN relaxation, 128 runs (170 atoms): 110 to 845 s each on 16 vCPUs (AMD EPYC, Intel Xeon).", "HSE06 single point, 4 runs (170 atoms): 463 to 545 s each on 16 vCPUs (AMD EPYC)."]}